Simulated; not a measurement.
{"formula": "PdPt6Al", "space_group": "P4/mmm", "property": "electric field gradients and quadrupole couplings", "method": {"name": "r²SCAN", "program": "dft", "known_error": "In our tests on 74 crystals, 83 quadrupole couplings of various elements lay typically 10% from the measured ones, and within 25% four times in five, though small ones can be far off."}, "notes": ["Spin–orbit coupling is left out, which can move the gradients at and beside Pt. In our tests it moved some heavy elements' by next to nothing, and Bi's in Bi₂Se₃ by over half."], "caution": "Some of these results are doubtful; see the notes after them.", "structure": {"cell": {"a": 3.915, "c": 7.802}, "sites": [["Pd", "1a", 0, 0, 0], ["Pt", "1c", 0.5, 0.5, 0], ["Pt", "1d", 0.5, 0.5, 0.5], ["Pt", "4i", 0, 0.5, 0.2576], ["Al", "1b", 0, 0, 0.5]], "relaxed_in": "r²SCAN", "starting_structure": "a calculated one from the Alexandria database"}, "values": {"sites": null}, "ground_state": {"method": "r²SCAN", "program": "dft", "energy_above_hull_meV_per_atom": 7, "magnetic_order": "none"}, "notes_on_the_results": {"notes": ["The gradients are for atoms at rest. Vzz is the tensor's principal value of largest size, in 10²¹ V/m², and η its asymmetry. A site's number counts its element's sites in the structure's order. None is given as a value, since a gradient at Pt didn't settle.", "The gradient at Pt1 didn't settle, since its Vzz of about −0.56 changes by 0.16 on a coarser mesh of k-points.", "At Pt2, Vzz = −11.0 along c and η = 0.", "At Pt3, Vzz = −6.64 at right angles to c and η = 0.41.", "By Löwdin's projections, Pt2's d orbitals hold 8.94 electrons, and dxy + dx²−y² − (dxz + dyz)/2 − dz² is +0.07, with z along the axis of Vzz; Pt3's d orbitals hold 8.97 electrons, and dxy + dx²−y² − (dxz + dyz)/2 − dz² is +0.06, with z along the axis of Vzz. These counts move charge from anions to cations, so they compare only between sites with like neighbours, and to about 0.03 electron. A positive imbalance makes Vzz more positive, but uneven p orbitals, which aren't counted, often outweigh it.", "Vzz at other sites: Pd −3.59, Al −0.56.", "At another element's site that isn't called unsure, a coarser mesh of k-points may change the gradient by up to a quarter, or by 0.04 × 10²¹ V/m² where it is small."]}, "run_times": {"this_property": ["r²SCAN single point with electric field gradients (8 atoms, 3,150 k-points, 800 eV cutoff): 29 s on 16 vCPUs (AMD EPYC).", "r²SCAN single point with electric field gradients (8 atoms, 1,536 k-points, 800 eV cutoff): 55 s on 4 vCPUs (AMD EPYC).", "r²SCAN single point (8 atoms, 810 k-points): 21 s on 4 vCPUs (AMD EPYC).", "Together these used 13 vCPU-minutes."]}}